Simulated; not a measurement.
{"step": "Zr–O + H₂ → Zr–H + H–O", "site": "one of the stack's own Zr–O bonds", "place": "1.3 Å into the amorphous ZrO₂ from interface 1, amorphous ZrO₂ under amorphous Al₂O₃", "stack": "amorphous ZrO₂ on amorphous Al₂O₃", "series": ["the step X–Y + H₂ → X–H + H–Y (X and Y are the bond's own atoms), at the bonds of one interface in a stack of amorphous ZrO₂ on amorphous Al₂O₃, at interface 1, amorphous ZrO₂ under amorphous Al₂O₃"], "model": "The clean cell has 250 atoms and is 11.0 × 11.0 Å in the plane. It repeats 12 Å of amorphous ZrO₂ and 11 Å of amorphous Al₂O₃, with no vacuum. The periodic stack has 12 Å of amorphous ZrO₂ and 11 Å of amorphous Al₂O₃, with two abrupt interfaces and no hydrogen. Both glasses were melted and quenched together, with walls to keep their cations from mixing, on the learned potential NEP89, and then annealed on the learned potential PET-MAD, while a restraint kept the layers from polarising along the normal. This one was chosen from 8 that r²SCAN relaxed, by their energies, gaps, built-in fields and odd coordinations. It was made with Hf, of which Zr then replaced all. r²SCAN aged it by keeping whichever of 294 local disturbances lowered it, and relaxed its atoms and its period at a fixed area. The glass rearranged a little on that replacement, with atoms moving by up to 1.3 Å. It is one model of many possible local structures.", "method": "Plane-wave PAW DFT in our DFT code, with waves that fade out about a cutoff of 510 eV and end at 561, the one k-point (¼, ¼, ¼) and 0.01 eV of Gaussian smearing. A model of springs sketched routes for this step, with its possible partners and the sides from which they meet. PET-MAD and another learned potential followed those, and proposed 2 routes. The meta-GGA r²SCAN took a single point at each one's top, and relaxed the ends of each, with all atoms free in a fixed lattice. It ran a climbing-image nudged elastic band of five inner images on 1 of them. The screened hybrid HSE06 then relaxed that route's ends and band again. The values in the double range-separated hybrid HISS are single points on HSE06's structures. The values in r²SCAN+rVV10 and the GGA RPBE are single points on r²SCAN's structures. The periodic images of each stage's fitted dipole are removed by this study's own model of layered dielectrics. Every functional's start, top and end were solved with a search for lower electronic states. This is one step at one site of one model, and another mechanism can be lower. The energies have no vibrations, tunnelling or temperature.", "known_errors": "Against 10 measured activation energies of H₂'s reaction with dangling bonds and of the H's loss, with zero-point terms, HSE06 was 0.35 eV off on average (16% of their size). That missed our marks, but beat predicting no change between like cases. The others' mean misses were: HISS 0.36 eV (17%), r²SCAN 0.39 eV (18%). At the Si and Ge of a channel, its barriers counted from H₂ in the gas were on average 0.33 eV too low (21%), and its energies to free an H atom 0.48 eV too high (18%). Some of the measured barriers count from H₂ dissolved in the oxide, which could move that first error by 0.1 eV (6%) either way. Those are all in Si, SiGe, SiC or SiO₂, and no other material's, passivant's or step's energy was checked. In 162 cases drawn at random, a wider search from another seed found a top over 0.1 eV lower in r²SCAN for 11, by up to 1.05 eV (65% of its barrier). In 124 cases, VASP's r²SCAN barrier on the same structures differed by 0.01 eV on average (0.9%).", "notes": ["In HSE06 the program warned that an end may lie above its minimum, which would make the barrier from it too low.", "In HSE06 the path passes a well of at least 0.24 eV, so it is more than one step, and only one of its tops was climbed.", "In HSE06 the path dips at least 0.24 eV under its end on that side of the top, so the barrier from that dip is higher."], "conventions": "The reaction energy is the end's less the start's. Each is this route's own local minimum, with the reactants or the products side by side, and their lowest form can lie well under it. Atoms keep their numbers in the clean stack, but for added ones and the site's own H, which follow those, and z runs across the layers. Each near atom is given in one periodic image, so a bond may cross the cell's edge. An IAO charge is an atom's charge in our DFT code's intrinsic atomic orbitals.", "bonds_in_HSE06": {"broken": ["Zr19–H252", "Zr39–O83", "H251–H252"], "formed": ["Zr24–H251", "Zr39–H251", "O83–H252"]}, "barrier_eV": {"HSE06": 0.4, "HISS": 0.48, "r²SCAN": 0.38, "r²SCAN+rVV10": 0.38, "RPBE": 0.39}, "reverse_barrier_eV": {"HSE06": 0.87, "HISS": 0.96, "r²SCAN": 0.76, "r²SCAN+rVV10": 0.76, "RPBE": 0.7}, "reaction_energy_eV": {"HSE06": -0.47, "HISS": -0.49, "r²SCAN": -0.38, "r²SCAN+rVV10": -0.38, "RPBE": -0.31}, "eV over the neutral site alone and H₂ in the gas": {"start": {"HSE06": 1.21, "HISS": 1.17, "r²SCAN": 1.14, "r²SCAN+rVV10": 1.02, "RPBE": 1.6}, "top": {"HSE06": 1.6, "HISS": 1.65, "r²SCAN": 1.52, "r²SCAN+rVV10": 1.4, "RPBE": 1.99}, "end": {"HSE06": 0.73, "HISS": 0.69, "r²SCAN": 0.76, "r²SCAN+rVV10": 0.64, "RPBE": 1.29}}, "agreement_of_the_functionals": {"spread_of_the_barrier": "0.10 eV, or 25% of HSE06's barrier", "all_give_the_reaction_energy_one_sign": true}, "paths": {"HSE06": {"distance_along_it_angstrom": [0.0, 0.65, 1.32, 2.36, 3.14, 4.03, 5.05], "uncorrected_energy_eV": [0.0, 0.06, 0.4, -0.4, -0.47, -0.72, -0.47], "lengths_angstrom": {"Zr19–H252": [2.31, 2.25, 2.13, 2.64, 2.74, 2.59, 2.76], "Zr24–H251": [2.57, 2.53, 2.53, 2.28, 2.06, 2.04, 2.08], "Zr39–O83": [2.3, 2.5, 2.65, 2.75, 2.7, 2.6, 2.68], "Zr39–H251": [2.44, 2.56, 2.36, 2.05, 1.98, 1.96, 1.98], "O83–H252": [1.95, 1.81, 1.26, 0.96, 0.96, 0.98, 0.97], "H251–H252": [0.76, 0.76, 0.96, 2.01, 2.39, 2.99, 2.33]}}, "r²SCAN": {"distance_along_it_angstrom": [0.0, 0.42, 0.96, 1.44, 2.06, 2.58, 3.17], "uncorrected_energy_eV": [0.0, 0.01, 0.13, 0.38, -0.08, -0.33, -0.38], "lengths_angstrom": {"Zr19–H252": [2.34, 2.31, 2.23, 2.16, 2.43, 2.71, 2.78], "Zr24–H251": [2.54, 2.51, 2.49, 2.47, 2.34, 2.18, 2.08], "Zr39–O83": [2.31, 2.35, 2.6, 2.64, 2.72, 2.72, 2.66], "Zr39–H251": [2.42, 2.53, 2.5, 2.35, 2.14, 2.05, 1.98], "O83–H252": [1.96, 1.9, 1.69, 1.25, 0.98, 0.97, 0.97], "H251–H252": [0.76, 0.76, 0.77, 0.96, 1.6, 2.09, 2.3]}}}, "hydrogen's_vibrations_in_r²SCAN": {"moving_atoms_with_all_others_held": ["H251", "H252"], "harmonic_modes_per_cm": {"start": [368, 725, 838, 1002, 1015, 4070], "top": ["861i", 570, 929, 1410, 1568, 1887], "end": [621, 738, 930, 1203, 1487, 3358], "H₂ in the gas": [4437]}, "zero_point_energy_to_add_eV": {"barrier": {"H": -0.103, "D": -0.073}, "top_over_H₂_in_the_gas": {"H": 0.12, "D": 0.08}, "reverse_barrier": {"H": -0.122, "D": -0.087}, "reaction_energy": {"H": 0.02, "D": 0.014}}}, "rates": {"about": "Estimates as (kT/h) exp(−barrier/kT), with any zero-point term above, and with no entropy or tunnelling. They are for atoms that already lie as at that end, so the supply of a reactant isn't in them. A barrier under 0.15 eV has none, nor has a path with no top between its ends, or an end that is held or that lies over a dip. The isotope ratio is from the harmonic partition functions of the modes above. An error of 0.1 eV is a factor of 18 at 125 °C, and of 6 at 400 °C.", "forward at 125 °C": {"log10_per_second": {"HSE06": 9.2, "HISS": 8.1, "r²SCAN": 9.4, "r²SCAN+rVV10": 9.4, "RPBE": 9.3}, "spread_in_decades": 1.3, "rate_over_that_with_D_for_every_moving_H": 3.0}, "forward at 400 °C": {"log10_per_second": {"HSE06": 10.9, "HISS": 10.3, "r²SCAN": 11.1, "r²SCAN+rVV10": 11.1, "RPBE": 11.0}, "spread_in_decades": 0.8, "rate_over_that_with_D_for_every_moving_H": 2.3}, "reverse at 125 °C": {"log10_per_second": {"r²SCAN": 4.8, "r²SCAN+rVV10": 4.8, "RPBE": 5.6}, "spread_in_decades": 0.8, "rate_over_that_with_D_for_every_moving_H": 3.1}, "reverse at 400 °C": {"log10_per_second": {"r²SCAN": 8.4, "r²SCAN+rVV10": 8.4, "RPBE": 8.8}, "spread_in_decades": 0.4, "rate_over_that_with_D_for_every_moving_H": 2.1}}, "electrons_in_HSE06": {"gap of amorphous ZrO₂, eV": 5.06, "start": {"iao_charges": {"H251": 0.04, "H252": 0.04, "Zr39": 1.61, "O83": -0.79}}, "top": {"iao_charges": {"H251": -0.21, "H252": 0.22, "Zr39": 1.6, "O83": -0.79}, "localised orbitals over the valence edge of amorphous ZrO₂": [{"eV": 0.02, "spin": "both", "filling": 1.0, "largest_shares": {"H251": 0.19, "O83": 0.15, "O106": 0.08, "O94": 0.07}}]}, "end": {"iao_charges": {"H251": -0.29, "H252": 0.36, "Zr39": 1.51, "O83": -0.76}, "localised orbitals over the valence edge of amorphous ZrO₂": [{"eV": 0.12, "spin": "both", "filling": 1.0, "largest_shares": {"H251": 0.37, "O106": 0.14, "O94": 0.08, "O192": 0.06}}]}}, "ends_in_HSE06": {"start": [{"atom": "H251", "bonds_angstrom": {"H252": 0.76}}, {"atom": "H252", "bonds_angstrom": {"H251": 0.76, "Zr39": 2.299, "Zr19": 2.315}, "bond_angles_degrees": [89.4, 91.6, 94.0]}, {"atom": "Zr39", "bonds_angstrom": {"O74": 2.031, "O197": 2.065, "O94": 2.117, "O192": 2.144, "O110": 2.178, "H252": 2.299, "O83": 2.305, "O178": 2.419}}, {"atom": "O83", "bonds_angstrom": {"Zr13": 2.019, "Zr19": 2.07, "Zr39": 2.305}, "bond_angles_degrees": [100.8, 101.7, 113.6]}], "end": [{"atom": "H251", "bonds_angstrom": {"Zr39": 1.983, "Zr24": 2.076}, "bond_angles_degrees": [113.6]}, {"atom": "H252", "bonds_angstrom": {"O83": 0.969, "Zr39": 2.479}, "bond_angles_degrees": [90.9]}, {"atom": "Zr39", "bonds_angstrom": {"H251": 1.983, "O197": 2.007, "O74": 2.09, "O94": 2.123, "O192": 2.161, "O110": 2.183, "O178": 2.407, "H252": 2.479}}, {"atom": "O83", "bonds_angstrom": {"H252": 0.969, "Zr19": 2.124, "Zr13": 2.179}, "bond_angles_degrees": [111.1, 122.1, 123.5]}]}, "near_atoms_in_HSE06_angstrom": {"start": {"H252": [0.13, -0.76, -0.08], "H251": [0.54, -1.36, -0.32], "O83": [0.47, 1.15, 0.13], "Zr19": [1.08, 0.53, -1.75], "O94": [-0.24, -0.78, 1.99], "Zr39": [1.74, -0.23, 1.47], "O192": [2.62, -0.25, -0.48], "O250": [-0.71, -0.29, -2.4], "O41": [-2.31, 1.32, -0.77], "O64": [-2.58, -1.12, 0.66], "Zr24": [-1.18, -2.51, 1.2], "O74": [1.72, 1.64, 2.27], "O106": [-0.26, -3.12, -0.61], "O72": [1.44, -1.64, -2.34], "Zr22": [-2.87, 0.8, 1.11], "Zr13": [1.16, 2.97, 0.65], "O216": [1.59, 2.63, -1.58], "Zr9": [-0.71, -2.4, -2.43], "Al132": [-0.36, 0.23, 3.53], "O244": [-2.01, 1.0, 2.93], "O197": [2.49, -1.97, 2.3], "O178": [1.36, -0.34, 3.86], "O85": [2.54, -3.35, 0.05], "O110": [3.82, 0.35, 1.78], "Al156": [3.43, 2.09, 2.39]}, "top, those over 0.1 Å from the start": {"H252": [0.0, 0.0, 0.0], "H251": [0.22, -0.9, -0.25], "O83": [0.2, 1.24, 0.04], "Zr39": [1.76, -0.37, 1.46], "O250": [-0.74, -0.28, -2.55], "O74": [1.67, 1.55, 2.15]}, "end, those over 0.1 Å from the start": {"H252": [-0.33, 0.65, 0.6], "H251": [0.6, -1.45, 0.21], "O83": [0.2, 1.21, 0.0], "O94": [-0.34, -0.52, 1.98], "Zr39": [1.72, -0.43, 1.48], "O41": [-2.38, 1.29, -0.71], "Zr24": [-1.04, -2.36, 1.11], "O74": [1.64, 1.57, 2.09], "O106": [-0.34, -3.23, -0.72], "Zr22": [-2.97, 0.81, 1.2], "Al132": [-0.37, 0.34, 3.55], "O244": [-2.09, 1.1, 2.99], "O197": [2.45, -2.07, 2.37], "Al156": [3.34, 2.02, 2.38]}}, "run_times": ["r²SCAN relaxation in our DFT code (250 atoms): 46 s on 16 vCPUs (AMD EPYC).", "r²SCAN single point with a search for lower states in our DFT code, 4 runs (250 to 252 atoms): 138 to 1,055 s each on 16 vCPUs (AMD EPYC, Intel Xeon).", "sketches of the reaction's routes from a model of springs: 3 s on 2 vCPUs (Intel Xeon).", "searches for saddles and their ends with a learned potential, and not DFT (252 atoms): 23 s on one shared H100.", "r²SCAN single point in our DFT code, 2 runs (252 atoms): 40 to 57 s each on 16 vCPUs (AMD EPYC, Intel Xeon).", "r²SCAN relaxation of a reaction's end in our DFT code, 4 runs (252 atoms): 101 to 183 s each on 16 vCPUs (AMD EPYC).", "search of the reaction's routes with the learned potential PET-MAD (252 atoms): 394 s on 16 vCPUs (Intel Xeon).", "r²SCAN elastic band in our DFT code (252 atoms): 571 s on 16 vCPUs (AMD EPYC).", "HSE06 relaxation in our DFT code (250 atoms): 357 s on 16 vCPUs (AMD EPYC).", "HSE06 single point with a search for lower states in our DFT code, 4 runs (250 to 252 atoms): 613 to 1,574 s each on 32 vCPUs (AMD EPYC, Intel Xeon).", "HSE06 relaxation of a reaction's end in our DFT code (252 atoms): 16 s on one H100.", "HSE06 relaxation of a reaction's end in our DFT code (252 atoms): 963 s on 16 vCPUs (Intel Xeon).", "HSE06 elastic band in our DFT code (252 atoms): 107 s on one H100.", "HISS single point with a search for lower states in our DFT code, 4 runs (250 to 252 atoms): 638 to 2,097 s each on 32 vCPUs (AMD EPYC, Intel Xeon).", "RPBE single point with a search for lower states in our DFT code, 4 runs (250 to 252 atoms): 74 to 264 s each on 16 vCPUs (AMD EPYC, AMD EPYC 9755, Intel Xeon).", "r²SCAN+rVV10 single point with a search for lower states in our DFT code, 4 runs (250 to 252 atoms): 95 to 220 s each on 16 vCPUs (AMD EPYC, AMD EPYC 9755, Intel Xeon).", "r²SCAN displacements of hydrogen in our DFT code, 3 runs (252 atoms): 268 to 1,106 s each on 16 vCPUs (AMD EPYC, Intel Xeon)."]}